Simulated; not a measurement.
{"material": "amorphous Zr₃₇La₃₆Hf₂₇ oxynitride with 30% N", "nominal_atomic_percent": {"Hf": 10.45, "La": 13.94, "N": 18.38, "O": 42.9, "Zr": 14.33}, "how_its_cells_were_made": "The learned potential PET-MAD-S 1.6 cooled 6 melts of about 99 atoms (starting temperature 4300 to 4500 K) at 95 to 99 K/ps, with its pressure corrected to DFT's, to 45% of their starting temperature, and then to 300 K in a few ps. VASP, in r²SCAN+rVV10 without spin, then relaxed each glass's atoms and volume at 0 K. Springs kept the hot anions from pairing. So fast a quench leaves more disorder than a real glass has, and the composition may really crystallise or unmix.", "cell": "Number 6 of 6. One cell's values scatter about the glass's.", "atoms_in_the_cell": {"Hf": 10, "La": 14, "N": 18, "O": 42, "Zr": 14}, "structure": {"method": "A learned potential's quench, last relaxed in r²SCAN+rVV10 by our DFT code.", "cubic_cell_side_angstrom": 11.312, "positions_angstrom": {"Hf": [[2.17, 6.91, 2.84], [10.55, 0.93, 2.57], [2.18, 1.9, 3.92], [0.28, 9.1, 11.23], [4.68, 2.79, 6.51], [10.86, 4.71, 3.4], [10.47, 11.18, 5.52], [7.86, 8.49, 6.8], [6.15, 9.46, 9.85], [8.62, 10.38, 0.6]], "La": [[5.49, 1.62, 9.78], [6.47, 5.28, 7.8], [8.5, 2.77, 4.98], [2.91, 3.65, 1.4], [1.48, 1.34, 7.08], [5.7, 4.64, 3.4], [2.36, 10.27, 2.36], [9.46, 11.12, 8.78], [8.63, 6.97, 10.9], [10.41, 3.49, 8.51], [5.92, 1.12, 2.26], [4.87, 7.56, 5.1], [1.68, 5.06, 5.86], [8.47, 3.46, 1.0]], "N": [[3.49, 9.55, 7.28], [0.38, 6.65, 3.86], [1.94, 5.77, 1.1], [4.27, 8.18, 9.8], [8.53, 4.32, 7.2], [4.66, 3.65, 8.3], [8.83, 5.25, 4.11], [2.9, 0.07, 5.01], [0.35, 9.94, 4.27], [5.18, 1.02, 7.29], [6.21, 7.34, 3.21], [1.05, 8.38, 1.71], [9.77, 9.49, 10.42], [1.41, 1.37, 1.89], [6.3, 9.36, 5.77], [2.24, 6.08, 9.37], [9.14, 0.43, 4.06], [7.44, 11.06, 10.15]], "O": [[1.44, 3.83, 3.53], [9.53, 4.7, 10.33], [7.15, 2.97, 3.06], [7.28, 10.2, 2.29], [4.64, 10.38, 2.31], [4.12, 2.56, 3.09], [11.01, 7.12, 10.38], [1.41, 8.78, 9.38], [3.85, 7.78, 1.53], [4.22, 4.95, 11.02], [0.38, 1.36, 4.62], [7.56, 5.71, 1.31], [3.55, 5.73, 3.89], [9.25, 8.0, 1.61], [1.06, 3.57, 10.78], [6.84, 8.63, 0.17], [1.74, 10.58, 11.2], [7.38, 6.67, 6.16], [10.58, 10.34, 1.58], [10.84, 4.24, 5.45], [0.5, 10.42, 6.99], [9.06, 1.01, 1.1], [4.4, 6.29, 7.0], [6.39, 2.49, 0.38], [9.74, 7.7, 7.27], [2.84, 2.9, 5.7], [6.22, 0.47, 4.56], [8.83, 10.29, 6.46], [10.23, 1.44, 6.94], [1.55, 3.51, 7.98], [7.19, 8.15, 8.66], [1.58, 7.55, 6.79], [11.15, 5.58, 7.6], [10.36, 5.25, 1.49], [4.65, 10.8, 10.27], [6.06, 3.91, 5.63], [8.85, 8.47, 4.27], [2.33, 0.7, 9.06], [2.89, 8.48, 4.15], [3.27, 2.34, 10.75], [11.01, 1.35, 9.8], [10.01, 2.87, 2.84]], "Zr": [[9.43, 5.74, 6.15], [10.8, 8.51, 3.12], [2.98, 10.15, 9.33], [5.62, 8.72, 1.84], [0.28, 5.36, 11.27], [1.38, 1.33, 10.89], [7.65, 10.32, 4.34], [3.4, 6.7, 11.11], [0.15, 7.41, 8.29], [2.92, 4.03, 9.38], [8.17, 6.84, 2.98], [1.87, 9.51, 5.69], [3.29, 7.47, 8.12], [4.8, 10.91, 5.98]]}}, "density": {"method": "The volume that VASP's r²SCAN+rVV10 gave after the learned potential's quench.", "known_error": "It was 4% from the measured density (root mean square) in 45 oxide glasses and dense films.", "g_per_cm3": 6.8}, "thermal_conductivity": {"method": "Calculated by the harmonic theory of Allen and Feldman, in r²SCAN+rVV10 without spin, by our plane-wave PAW DFT code. That relaxed the cell's atoms again at its volume, to 0.003 eV/Å, and found its force constants by perturbation theory, at 500 eV and Γ. They were interpolated to 4×4×4 wavevectors, with the long-ranged forces of the Born charges. A mode's diffusivity sums its couplings to the others by the heat flux, and we gave that sum's delta function a Gaussian's standard deviation of 0.99 meV, which is four spacings of the lower half of the modes. The modes have Bose–Einstein statistics, and the structure is frozen at every temperature. Anharmonicity, the long free paths of sound waves, any electrons' heat and a film's interfaces are left out.", "known_error": "It usually reads low, and it failed its check on films. For about 55 bulk oxide glasses at room temperature, it gave a median 0.8 of the measured value, and 0.65 to 1.1 for eight in ten. About a quarter of those were measured as diffusivities, which we multiplied by our own heat capacities. For 19 oxide and nitride films the median was 0.8 too, but that range was 0.5 to 1.6, and it predicted the changes between one laboratory's films no better than assuming none. In–Zn and In–Ga–Zn oxides read 0.45 to 0.75, and no oxide of Hf or Zr could be checked. Other temperatures are nearly unchecked, and the cold values can be much lower still, as Si₃N₄'s was at 100 K.", "cautions": ["Some of these results are doubtful; see the notes after them."], "at_300_k_w_per_m_k": 0.79, "along_x_y_and_z_at_300_k_w_per_m_k": [0.757, 0.822, 0.792], "by_temperature_w_per_m_k": {"100 K": 0.422, "150 K": 0.567, "200 K": 0.67, "250 K": 0.741, "300 K": 0.79, "400 K": 0.85, "500 K": 0.882, "600 K": 0.902}, "notes_on_the_results": {"cautions": ["In this cell, the Bragg reflections are near or over our limit for a glass, so there may be some crystalline order."]}}, "dielectric_response": {"method": "Perturbation theory in r²SCAN+rVV10 by our DFT code, on a shifted 2×2×2 mesh, with the ions' part from the harmonic modes at Γ. One soft mode can dominate that part in a cell.", "known_error": "These weren't themselves checked against measurements. In 356 oxide cells both constants were a median 2% above those of a method in VASP, whose static constant erred by about 25% against measured oxides. That one was 1.6 to 1.8 times too high for five of nine films with much La or Zr, and only 0.4 to 0.6 of the four highest measured constants, those of Nb₂O₅, SrTa₂O₆, LaLuO₃ and a bismuth borate.", "electronic_dielectric_constant": 5.33, "static_dielectric_constant": 26.7, "mean_born_charges_e": {"Hf": 4.84, "La": 4.23, "N": -3.36, "O": -2.72, "Zr": 4.78}}, "run_times": ["r²SCAN+rVV10 relaxation, perturbation theory with a field and Allen–Feldman sums in our DFT code (98 atoms): 783 s on 16 vCPUs (AMD EPYC)."]}